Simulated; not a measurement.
{"formula": "La8Sb5Se", "space_group": "I-4", "property": "orbital make-up of the electronic states", "method": {"name": "r²SCAN+rVV10, with Löwdin's projections of the states", "program": "our DFT code", "known_error": "In our tests on 61 crystals, our DFT code and VASP agreed within 0.05 eV on a centre and 1 point on a share nine times in ten, but another choice of orbitals often changes a share by 10 to 60% of itself, and typically moves a centre by 0.1 eV, or by 0.3 for an early metal's d and 0.7 for a metal's p."}, "notes": ["Our DFT code projects the states on free atoms' orbitals, made orthogonal by Löwdin's method, and our own script averages over energy, so counts and shares are approximate.", "A shell's centre is the mean energy of the middle 80% of its filled states, over all its element's atoms, and its marks are the means around their 10% and 90% points. Its count includes its share of the bonds, so a formally empty shell has one too.", "Energies are from the Fermi level, and states are counted down to −12 eV, or −17 for La 5d, Sb 5s, Sb 5p and Se 4p. A shell may have gaps between its marks, so its centre is a mean and needn't be a level. Weight in a distant band can pull a mark far out, and the centre too.", "Densities of states are of both spins, and are converged to about 5%, except beside narrow peaks and in dips. Those at the Fermi level are averaged over about 0.1 eV, so beside a steep edge they take in its tail.", "The rest of the states lies in shells that aren't named, such as most elements' outer s, or in no orbital, as between the atoms. Most metals' empty p shells aren't projected on, so their neighbours' counts and shares take in part of that weight.", "The d shell of La is wide enough to take in part of the neighbours' states, so its weight in the filled states and at the Fermi level can be too high.", "The f shell of La is empty in the free atom, so its count is mixed in from other states, and its weight in the filled states and at the Fermi level depends much on the projection.", "These states are calculated without spin–orbit coupling, which would split Sb 5p and Se 4p."], "values": {"filled_shells": {"La 5d": {"electrons_per_atom": 2.2, "centre_eV": -2.06, "lower_mark_eV": null, "upper_mark_eV": -0.1}, "La 4f": {"electrons_per_atom": 0.2, "centre_eV": -1.69, "lower_mark_eV": -4.4, "upper_mark_eV": -0.1}, "Sb 5s": {"electrons_per_atom": 1.5, "centre_eV": -9.26, "lower_mark_eV": -9.5, "upper_mark_eV": -8.9}, "Sb 5p": {"electrons_per_atom": 3.6, "centre_eV": -2.54, "lower_mark_eV": -3.5, "upper_mark_eV": -1.7}, "Se 4p": {"electrons_per_atom": 4.4, "centre_eV": -4.28, "lower_mark_eV": -4.5, "upper_mark_eV": -3.1}}, "states_at_the_fermi_level_per_eV_per_atom": 1.1, "mean_states_per_eV_per_atom_in_ranges_from_the_fermi_level": {"−1.5 to 0 eV": 0.34, "−0.3 to 0 eV": 1.16, "0 to 0.3 eV": 0.8, "0 to 1.5 eV": 1.15}, "shares_at_the_fermi_level_percent": {"La 5d": 79, "La 4f": 8, "Sb 5p": 6, "Se 4p": 1, "the rest": 6}, "states_at_the_fermi_level_per_eV_per_atom_of_its_element": {"La 5d": 1.52, "La 4f": 0.15, "Sb 5s": 0.01, "Sb 5p": 0.19, "Se 4p": 0.1}}, "structure": {"cell": {"a": 9.551, "c": 9.646}, "sites": [["La", "8g", 0.0712, 0.3209, 0.9452], ["La", "8g", 0.0723, 0.1898, 0.3], ["Sb", "2a", 0, 0, 0], ["Sb", "8g", 0.1207, 0.2467, 0.6247], ["Se", "2c", 0, 0.5, 0.25]], "relaxed_in": "r²SCAN+rVV10", "starting_structure": "a calculated one from the Alexandria database"}, "ground_state": {"method": "r²SCAN+rVV10", "program": "our DFT code", "energy_above_hull_meV_per_atom": 41, "magnetic_order": "none"}, "notes_on_the_results": {"notes": ["Part of La 5d lies far down, among the s bands, which pull its lower mark down to −6.5 eV, so that isn't given as a value.", "Within 1.5 eV of the Fermi level the density of states, per eV and atom and averaged over about 0.1 eV, is highest (2.98) at the upper end of that range. Unaveraged, it is under 0.002, as in a gap or a very light band, from about −1.22 to −0.72 eV."]}, "run_times": {"this_property": ["Our DFT code, r²SCAN+rVV10 single point with density of states (14 atoms, 6×6×6 k-mesh, 10×10×10 k-mesh for the density of states): 2.8 min on 16 vCPUs (AMD EPYC)."]}}